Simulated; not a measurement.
{"step": "MoHCp(CO)2* → MoCp(CO)2* + H*", "abbreviations": {"Cp": "cyclopentadienyl, C5H5"}, "face": "Mo(110)", "about": "Part of a network of reactions for the thermal atomic layer deposition of Mo on itself. The slab was cut from the crystal at rev-vdW-DF2's lattice (a = 3.149 Å), and is 6.7 Å thick, with its lowest 50% of atoms held. In rev-vdW-DF2's tests of this slab with Cl, CO and an adatom, a finer k-mesh than the energies' moved an energy of adsorption by up to 0.03 eV (1.5%), a wider cell (where the site was the same) by 0.02 eV (0.8%), and more held layers by 0.02 eV (0.9%), where the percentages are of those energies' mean size. ", "method": "Plane-wave PAW DFT in our DFT code. rev-vdW-DF2 made the structures and vibrations, from starts that learned potentials proposed, and r²SCAN+rVV10, optB88-vdW and RPBE are single points on those structures. optB88-vdW is close kin to rev-vdW-DF2, so their agreement shows little, and RPBE has no dispersion, so it binds large fragments too weakly. A star marks what is adsorbed. Each fragment is alone in its cell on a clean face, where a film that grows is crowded and rough. Energies are electronic, with no zero-point energy unless they say so. The slab is Mo100, with its lowest 50 atoms held, in a cell of 1.75 nm² by 25 Å, with a dipole correction. Its k-mesh is 2×2 shifted for structures and 3×3 for energies, which are extrapolated from a Gaussian smearing of 0.2 eV. Each energy had a search for lower electronic states. rev-vdW-DF2's also tested for a magnet, and the other methods have spin only where it found one. Wavenumbers are with the slab held still, so by the reduced mass the stretch of a bond to one of its atoms is too low, by up to about half where that atom is much the lighter. Reactants and products are each at their lowest found, and apart, from runs that aren't among those timed here. Atoms count as bonded within 1.22 times the sum of their covalent radii plus 0.1 Å, and hollows of different stacking aren't told apart.", "search": "The learned potential PET-MAD began 18 scans and 40 guesses with the bonds half made, and refined the lowest, which it also tried at 24 other places. Another learned potential climbed from 32 copies of the lowest tops. DFT tried 3 of the lowest paths, and a lower one may exist. Moves between sites and conformers are taken to be faster than the step. One calculator jumped between all these structures, which is the likely cause of any warning on its trajectory's energy.", "known_errors": ["Against 15 barriers of small molecules on Ru, Rh, Ir and NiAl, derived from measurements (three are those of functionals that match molecular beams, one of them RPBE), the mean absolute error was 0.41 eV (46% of the mean size) in rev-vdW-DF2, 0.50 (55%) in r²SCAN+rVV10, 0.35 (39%) in optB88-vdW and 0.16 (18%) in RPBE. On average rev-vdW-DF2 put the 7 from the gas 0.56 eV (77%) too low, the 5 splittings on the surface 0.29 eV (31%) too low and the 3 recombinations 0.28 eV (22%) too high. In rev-vdW-DF2, 29 differences between them of over 0.2 eV (0.87 on average) were 58% off, and 86% had the right sign. So rev-vdW-DF2 missed our pass mark (0.2 eV and 25%, with differences under 50% off and 85% right in sign). RPBE met it. Trends between faces are barely tested. No measured case had a halogen, a precursor or a large ligand, or was on Mo or a silicide.", "In all 26 whole reactions that were checked against tabulated enthalpies (of metal halides, carbonyls and RuO₄), all four methods put the way from the gaseous precursor to the film too far uphill, by a mean 1.6 to 1.9 eV a molecule (47% to 57% of the mean size). Their spread doesn't show this error, and how it's shared among the steps is unknown.", "A random 162 steps were searched again on PET-MAD alone, about three times as hard and from another seed. In rev-vdW-DF2 its top was over 0.1 eV lower (about 14% of a typical barrier) in 24, and that much higher in 11. Only 10 of the lower ones were converged saddles that lead to the products, and those were at most 0.5 eV lower.", "As a test of the program alone, VASP made r²SCAN+rVV10 single points on the same structures for 1099 steps of smaller fragments without spin. Its barriers differed from our DFT code's by a mean 0.004 eV (0.6% of their mean size), and by at most 0.03."], "outcome": "The top is a saddle that was converged on DFT's forces, with a negative curvature along its mode. DFT relaxations from its two sides gave the structures before and after it. Those could stop at 0.05 eV/Å, so either may be a shelf and no true minimum.", "top_above_the_reactants_eV": {"rev-vdW-DF2": 0.06, "r²SCAN+rVV10": 0.08, "optB88-vdW": 0.06, "RPBE": -0.02, "range": "0.10 eV, of values near zero (0.02 eV without RPBE)"}, "reaction_energy_eV": {"rev-vdW-DF2": -0.35, "r²SCAN+rVV10": -0.42, "optB88-vdW": -0.37, "RPBE": -0.36, "range": "0.07 eV, 19% of their mean size (0.07 eV without RPBE)", "signs": "agree"}, "rates": {"about": "By transition-state theory, at kT/h over the highest in free energy of the top and the two sides, with no tunnelling, diffusion or count of equivalent paths. Where two fragments meet, a constant is per site, and is to be multiplied by both coverages. The adsorbate's atoms vibrate harmonically on a rigid slab, with imaginary modes and those under 50 cm⁻¹ raised to that, which understates the entropy of what is loosely bound.", "°C": [200, 300, 400], "forward": {"rev-vdW-DF2_zero_point_change_to_the_top_eV": -0.04, "rev-vdW-DF2_prefactor_over_the_top_at_300_°C_per_s": "1.4e+13", "log10_rate_constant_per_s": {"rev-vdW-DF2": [12.9, 13.0, 13.0], "r²SCAN+rVV10": [12.6, 12.8, 12.9], "optB88-vdW": [12.9, 13.0, 13.1], "RPBE": [13.0, 13.1, 13.1], "range": [0.4, 0.3, 0.2], "range_without_RPBE": [0.3, 0.2, 0.2]}}, "backward": {"rev-vdW-DF2_zero_point_change_to_the_top_eV": -0.01, "rev-vdW-DF2_prefactor_over_the_top_at_300_°C_per_s": "7.0e+12", "log10_rate_constant_per_s": {"rev-vdW-DF2": [8.5, 9.3, 9.9], "r²SCAN+rVV10": [7.5, 8.4, 9.1], "optB88-vdW": [8.4, 9.2, 9.7], "RPBE": [8.5, 9.3, 9.9], "range": [1.0, 0.9, 0.8], "range_without_RPBE": [1.0, 0.9, 0.8]}}}, "in_rev-vdW-DF2": {"apart": {"MoHCp(CO)2*": "Mo to 3 Mo; C to 3 Mo (×2); O to 2 Mo (×2); H to 2 Mo", "MoCp(CO)2*": "Mo to 4 Mo; C to 3 Mo (×2); O to 2 Mo (×2)", "H*": "H to 3 Mo"}, "along_the_path": {"before": {"eV_against_the_top_on_the_structures_mesh": -0.06, "parting_Mo1–H16_Å": 1.92, "bonded": "Mo to 4 Mo; C to 3 Mo (×2); O to 2 Mo; O to 1 Mo; H to 2 Mo"}, "top": {"eV_against_the_top_on_the_structures_mesh": 0.0, "parting_Mo1–H16_Å": 2.29, "bonded": "Mo to 4 Mo; C to 3 Mo (×2); O to 2 Mo; O to 1 Mo; H to 2 Mo"}, "after": {"eV_against_the_top_on_the_structures_mesh": -0.09, "parting_Mo1–H16_Å": 2.83, "bonded": "Mo to 4 Mo; C to 3 Mo (×2); O to 2 Mo; O to 1 Mo; H to 3 Mo"}}, "at_the_top": {"bonds_to_the_slab_Å": {"Mo1–Mo(s)": [2.7, 2.8, 2.84, 3.34], "C12–Mo(s)": [2.13, 2.27, 2.28], "O13–Mo(s)": [2.13, 2.33], "C14–Mo(s)": [2.25, 2.29, 2.3], "O15–Mo(s)": [2.09], "H16–Mo(s)": [1.9, 2.01]}, "own_bonds_Å": {"Mo1–C2": 2.36, "Mo1–C4": 2.35, "C2–C4": 1.43, "Mo1–C6": 2.34, "C4–C6": 1.43, "Mo1–C8": 2.33, "C6–C8": 1.42, "Mo1–C10": 2.35, "C2–C10": 1.42, "C8–C10": 1.43, "Mo1–C12": 2.08, "C12–O13": 1.37, "Mo1–C14": 2.03, "C14–O15": 1.31}, "bader_charge_e": -2.07, "bader_charges_e": {"Mo1": 1.08, "C2": -0.13, "C4": -0.14, "C6": -0.11, "C8": -0.12, "C10": -0.11, "C12": -0.27, "O13": -1.07, "C14": -0.1, "O15": -1.08}, "work_function_eV": {"clean": 4.84, "with_it": 4.4}, "d_band_centre_of_the_bonded_atoms_when_clean_eV": -0.2, "largest_move_of_a_slab_atom_Å": 0.14, "wavenumbers_cm-1": "478i 49 51 70 130 131 145 152 220 309 320 331 333 346 359 391 425 461 491 550 590 591 794 814 817 821 823 888 901 913 995 1002 1035 1048 1052 1107 1204 1247 1291 1345 1349 1409 1418 3135 3139 3149 3150 3159", "structure_Å": "Mo1 0.00 0.00 2.18; C2 -1.39 0.66 3.97; H3 -2.37 1.08 3.79; C4 -0.16 1.39 4.06; H5 -0.05 2.46 3.97; C6 0.89 0.45 4.29; H7 1.95 0.69 4.39; C8 0.32 -0.85 4.33; H9 0.86 -1.79 4.46; C10 -1.09 -0.72 4.12; H11 -1.80 -1.54 4.07; C12 1.91 0.31 1.43; O13 3.24 0.28 1.78; C14 -0.09 -1.94 1.60; O15 -0.19 -3.14 2.13; H16 -0.69 2.02 1.37; Mo(s) -1.40 -1.07 0.00; Mo(s) -2.18 1.48 0.12; Mo(s) 1.39 -1.20 0.02; Mo(s) 0.59 1.55 0.05; Mo(s) 3.24 1.52 0.04; Mo(s) 4.19 -1.06 0.14; Mo(s) -0.39 -3.67 0.12"}}, "notes": ["Whatever has over nine atoms other than H is in a wider cell than the rest. Each energy is taken against its own cell's clean slab."], "run_times": ["a search for a fragment's poses with the learned potential PET-MAD (116 atoms): 342 s on 16 vCPUs (AMD EPYC).", "a search for a step's saddles with the learned potential PET-MAD (116 atoms): 684 s on 16 vCPUs (AMD EPYC).", "rev-vdW-DF2 search for a saddle and its ends in our DFT code, with the learned potential PET-MAD choosing the steps (116 atoms): 1,839 s on 16 vCPUs (AMD EPYC).", "rev-vdW-DF2 relaxation of a slab in our DFT code (100 atoms): 112 s on 16 vCPUs (AMD EPYC).", "rev-vdW-DF2 single point on a slab in our DFT code, with a search for lower electronic states, 3 runs (100 to 116 atoms): 64 to 766 s each on 16 vCPUs (AMD EPYC, Intel Xeon).", "r²SCAN+rVV10 single point on a slab in our DFT code, with a search for lower electronic states, 2 runs (100 to 116 atoms): 253 to 385 s each on 16 vCPUs (AMD EPYC).", "optB88-vdW single point on a slab in our DFT code, with a search for lower electronic states, 2 runs (100 to 116 atoms): 78 to 462 s each on 16 vCPUs (AMD EPYC, Intel Xeon).", "RPBE single point on a slab in our DFT code, with a search for lower electronic states, 2 runs (100 to 116 atoms): 63 to 172 s each on 16 vCPUs (AMD EPYC, Intel Xeon).", "searches for saddles and their ends with a learned potential, and not DFT (116 atoms): 23 s on one shared H100.", "rev-vdW-DF2 force constants of an adsorbate by finite differences in our DFT code, 3 runs (116 atoms): 899 to 5,306 s each on 16 vCPUs (AMD EPYC, Intel Xeon)."]}